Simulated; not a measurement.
{"formula": "BaZn3Al3", "space_group": "P2_1/m", "property": "electric field gradients and quadrupole couplings", "method": {"name": "r²SCAN", "program": "dft", "known_error": "In our tests on 74 crystals, 83 quadrupole couplings of various elements lay typically 10% from the measured ones, and within 25% four times in five, though small ones can be far off."}, "notes": ["The gradients are for atoms at rest. Vzz is the tensor's principal value of largest size. A coupling is the size of eQVzz/h, for the isotope's tabulated quadrupole moment Q (Stone, IAEA, INDC(NDS)-0833, 2021). A site's number counts its element's sites in the structure's order."], "caution": "Some of these results are doubtful; see the notes after them.", "values": {"sites": {"Ba": {"Vzz_1e21_V_per_m2": 3.52, "asymmetry": 0.04, "isotope": "137Ba", "quadrupole_coupling_size_MHz": 20.1, "highest_NQR_line_MHz": 10.0}, "Zn1": {"Vzz_1e21_V_per_m2": 2.81, "asymmetry": 0.71, "isotope": "67Zn", "quadrupole_coupling_size_MHz": 8.28, "highest_NQR_line_MHz": 2.3}, "Zn2": {"Vzz_1e21_V_per_m2": 5.67, "asymmetry": 0.31, "isotope": "67Zn", "quadrupole_coupling_size_MHz": 16.7, "highest_NQR_line_MHz": 4.93}, "Zn3": {"Vzz_1e21_V_per_m2": -2.42, "asymmetry": 0.87, "isotope": "67Zn", "quadrupole_coupling_size_MHz": 7.14, "highest_NQR_line_MHz": 1.93}, "Al1": {"Vzz_1e21_V_per_m2": 1.59, "asymmetry": 0.4, "Vzz_axis": "at 76° to its shortest bond (to Zn)", "isotope": "27Al", "quadrupole_coupling_size_MHz": 5.62, "highest_NQR_line_MHz": 1.64}, "Al2": {"Vzz_1e21_V_per_m2": 0.71, "asymmetry": 0.58, "Vzz_axis": "along b", "isotope": "27Al", "quadrupole_coupling_size_MHz": 2.51, "highest_NQR_line_MHz": 0.713}, "Al3": {"Vzz_1e21_V_per_m2": -0.68, "asymmetry": 0.73, "Vzz_axis": "at 48° to its shortest bond (to Zn)", "isotope": "27Al", "quadrupole_coupling_size_MHz": 2.4, "highest_NQR_line_MHz": 0.664}}}, "structure": {"cell": {"a": 7.866, "b": 4.547, "c": 8.99, "beta": 115.14}, "sites": [["Ba", "2e", 0.0733, 0.25, 0.3271], ["Zn", "2e", 0.3076, 0.25, 0.7454], ["Zn", "2e", 0.584, 0.25, 0.3351], ["Zn", "2e", 0.8408, 0.25, 0.9031], ["Al", "2e", 0.2246, 0.25, 0.9926], ["Al", "2e", 0.559, 0.25, 0.616], ["Al", "2e", 0.6097, 0.25, 0.0586]], "relaxed_in": "r²SCAN", "starting_structure": "a calculated one from the Alexandria database"}, "ground_state": {"method": "r²SCAN", "program": "dft", "energy_above_hull_meV_per_atom": 89, "magnetic_order": "none"}, "notes_on_the_results": {"notes": ["At Al3, a coarser mesh of k-points changes the gradient by 13%.", "By Löwdin's projections, Al1's p orbital along the axis of Vzz holds 0.84 electrons, and the two across it 0.91 each on average; Al2's p orbital along the axis of Vzz holds 0.83 electrons, and the two across it 0.94 each on average; Al3's p orbital along the axis of Vzz holds 0.86 electrons, and the two across it 0.86 each on average. These counts move charge from anions to cations, so they compare only between sites with like neighbours, and to about 0.03 electron. In our tests an imbalance of under 0.2 electron followed the gradient poorly.", "At Ba, Zn1, Zn2 and Zn3, a coarser mesh of k-points may change the gradient by up to a quarter, or by 0.04 × 10²¹ V/m² where it is small.", "Where the asymmetry is near 1, Vzz's sign and axis say little."]}, "run_times": {"this_property": ["r²SCAN single point with electric field gradients, 2 runs (14 atoms): 13 s (324 k-points) and 22 s (672 k-points) on 16 vCPUs (AMD EPYC).", "r²SCAN single point (14 atoms, 324 k-points): 28 s on 16 vCPUs (Intel Xeon).", "Together these used 17 vCPU-minutes."]}}